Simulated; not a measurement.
{"formula": "Ca2SnO4", "space_group": "Cmce", "property": "Seebeck coefficient against doping and temperature", "of": {"carriers": "electrons"}, "method": {"name": "Boltzmann equation at a constant relaxation time, on HSE06's bands with spin–orbit coupling, as our own script fitted them to its levels and r²SCAN's", "program": "The DFT code and BoltzTraP2 26.3.1", "known_error": "In our only tests with gaps over 1 eV in r²SCAN, on three oxides and TiCoSb, whose gaps reach 2.2 eV, it fell short of all 14 measured coefficients, typically by a third."}, "notes": ["BoltzTraP2 interpolated the bands from 178 k-points that symmetry leaves distinct, and misses further points near the edges by about 2 meV.", "Each mass is that of one parabolic band with as many electrons and the same conductivity or Seebeck coefficient.", "The values without an axis are for grains of all orientations side by side.", "While one sign of carrier conducts, the coefficient depends on how the relaxation time changes with energy, and not on its length. The second set of values has scattering in proportion to the density of states, which in doped crystals missed measurements by more, nearly always falling short, and sometimes had the wrong sign.", "The highest power factor is sought among the dopings of 10¹⁷ to 10²¹ per cm³ that give the coefficient the carriers' own sign, and leave the Fermi level within 0.5 eV of the gap.", "Doping only moves the Fermi level in the static crystal's bands, which is crude at 10²¹ per cm³. Phonon drag and polarons are left out, and whether the crystal can be so doped or so heated isn't calculated.", "The remaining notes are on the crystal's structure and ground state.", "The gap in r²SCAN is typically 20 to 30% too narrow, by our tests."], "caution": "Some of these results are doubtful; see the notes after them.", "values": {"net_doping_per_cm3": [1e+18, 1e+19, 1e+20, 1e+21], "seebeck_coefficient_microvolt_per_K": {"300 K": [-381, -192, -58, null], "600 K": [-471, -276, -109, null], "900 K": [-525, -329, -149, null]}, "seebeck_coefficient_with_scattering_by_density_of_states_microvolt_per_K": {"300 K": [-331, -150, -36, null], "600 K": [-422, -229, -73, null], "900 K": [-473, -278, -105, null]}, "seebeck_coefficient_by_axis_microvolt_per_K": {"a": {"300 K": [-381, -193, -59, null], "600 K": [-472, -277, -110, null], "900 K": [-527, -330, -151, null]}, "b": {"300 K": [-379, -191, -56, null], "600 K": [-468, -274, -105, null], "900 K": [-520, -323, -142, null]}, "c": {"300 K": [-381, -193, -59, null], "600 K": [-472, -278, -110, null], "900 K": [-527, -331, -151, null]}}, "conductivity_over_relaxation_time_1e18_per_ohm_m_s": {"300 K": [0.067, 0.67, 6.3, null], "600 K": [0.065, 0.65, 6.2, null], "900 K": [0.063, 0.63, 6.0, null]}, "conductivity_over_relaxation_time_by_axis_1e18_per_ohm_m_s": {"a": {"300 K": [0.076, 0.76, 7.2, null], "600 K": [0.074, 0.74, 7.1, null], "900 K": [0.072, 0.72, 7.0, null]}, "b": {"300 K": [0.056, 0.55, 5.1, null], "600 K": [0.053, 0.53, 4.9, null], "900 K": [0.051, 0.5, 4.7, null]}, "c": {"300 K": [0.07, 0.69, 6.6, null], "600 K": [0.068, 0.68, 6.5, null], "900 K": [0.066, 0.66, 6.4, null]}}, "fermi_level_above_the_conduction_band_bottom_eV": {"300 K": [-0.05, 0.02, 0.18, null], "600 K": [-0.15, -0.03, 0.17, null], "900 K": [-0.28, -0.09, 0.14, null]}, "conductivity_mass_in_electron_masses": {"300 K": [0.42, 0.42, 0.45, null], "600 K": [0.43, 0.44, 0.45, null], "900 K": [0.45, 0.45, 0.47, null]}, "seebeck_mass_in_electron_masses": {"300 K": [0.42, 0.42, 0.43, null], "600 K": [0.42, 0.42, 0.43, null], "900 K": [0.43, 0.43, 0.43, null]}, "highest_power_factor_over_relaxation_time_1e10_W_per_m_K2_s": {"300 K": 2.7, "600 K": 7.5, "900 K": 13}, "doping_at_that_power_factor_per_cm3": {"300 K": 2e+19, "600 K": 7e+19, "900 K": 1e+20}, "seebeck_coefficient_at_that_power_factor_microvolt_per_K": {"300 K": -130, "600 K": -132, "900 K": -136}, "gap_of_these_bands_eV": 4.77}, "structure": {"cell": {"a": 5.608, "b": 11.781, "c": 5.741}, "sites": [["Ca", "8f", 0, 0.1518, 0.4886], ["Sn", "4a", 0, 0, 0], ["O", "8e", 0.25, 0.4616, 0.25], ["O", "8f", 0, 0.1674, 0.0916]], "relaxed_in": "r²SCAN", "starting_structure": "a guess, made by putting other elements into another crystal's structure, and relaxing or resizing it with learned potentials"}, "ground_state": {"method": "r²SCAN", "program": "dft", "energy_above_hull_meV_per_atom": 79, "magnetic_order": "none"}, "notes_on_the_results": {"notes": ["The bands are r²SCAN's, corrected by a fit to HSE06's own levels at 50 k-points. Near the edges the fit misses a point that is left out of it by about 11 meV, on average.", "The bands have a gap of 4.77 eV, against a gap of 3.85 eV in r²SCAN with spin–orbit coupling.", "Within 0.3 eV of their bottom, the conduction bands have minima at Γ (one valley). Near the valence band's top the fit misses one of HSE06's own levels by 46 meV.", "A null Seebeck coefficient at one doping is where the Fermi level would lie over 0.5 eV beyond the gap, which wasn't calculated.", "The remaining notes are on the crystal's structure and ground state.", "The crystal lies 79 meV per atom above another structure of this formula, a measured one (COD 1529022) in space group Pbam."]}, "run_times": {"this_property": ["r²SCAN+SOC single point with band energies, 6 runs (14 atoms, 48 k-points): from 10 s (bands at 8 k-points) to 39 s (bands at 124 k-points) on 16 vCPUs (AMD EPYC), summing to 99 s.", "Gaussian-process model of a hybrid's correction to the bands, 4 runs: 2 s each on 4 vCPUs (AMD EPYC), summing to 8 s.", "HSE06+SOC single point with band energies, 3 runs (14 atoms, 3×3×3 k-mesh, light settings): from 53 s to 74 s (both of those: bands at 12 k-points) on 16 vCPUs (AMD EPYC), summing to 3.2 min.", "BoltzTraP2, band interpolation and Boltzmann transport (14 atoms, 13 bands, 178 irreducible k-points): 7 s on 4 vCPUs (AMD EPYC).", "BoltzTraP2, band interpolation and search for valleys (14 atoms, 13 bands, 178 irreducible k-points): 4 s on 4 vCPUs (AMD EPYC).", "Together these used 79 vCPU-minutes."]}}